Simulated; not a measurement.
{"formula": "HfZr5N3", "space_group": "Cmmm", "property": "surface energy and work function", "of": {"face": "(1 1 0)", "terminations": ["Zr, with Zr at 0.22 Å, N at 0.49 Å, Zr at 0.77 Å and Zr at 0.99 Å beneath it as cut", "N, with Zr at 0.72 Å, Zr at 0.94 Å, N at 1.22 Å, Zr at 1.48 Å and Hf at 1.70 Å beneath it as cut"]}, "method": {"name": "r²SCAN on a slab", "program": "dft", "known_error": "In our r²SCAN tests, work functions were 0.2 eV too low on average and up to 0.7 (37 faces of 16 crystals), and five elements' mean surface energies within 21% of measurement; compounds' are untested."}, "notes": ["The surface stress is rough: in our test on one face of a metal, it went from 0.8 to 1.9 N/m with the mesh and the thickness.", "The cut breaks 27.7 Zr–Zr (3.12 to 3.21 Å), 12.6 Zr–N (2.26 to 2.27 Å) and 5.0 Hf–Zr (3.21 Å) bonds per nm², for the two new faces together.", "The slab's two sides differ, so its energy and stress are their means, and any pair of numbers is in the order of the terminations.", "The slab is bare and stoichiometric. A learned potential (PET-OMat) chose its cut and starting positions, from which r²SCAN relaxed it, with its middle held. A reconstruction may have been missed, and no other thickness was tried.", "The values leave out spin–orbit coupling."], "structure": {"cell": {"a": 7.662, "b": 22.836, "c": 3.294}, "sites": [["Hf", "4i", 0, 0.0984, 0], ["Zr", "4h", 0.2039, 0, 0.5], ["Zr", "4i", 0, 0.2341, 0], ["Zr", "4i", 0, 0.4321, 0], ["Zr", "8q", 0.2038, 0.3336, 0.5], ["N", "2a", 0, 0, 0], ["N", "2c", 0.5, 0, 0.5], ["N", "4i", 0, 0.333, 0], ["N", "4j", 0, 0.1646, 0.5]], "relaxed_in": "r²SCAN", "starting_structure": "a calculated one from the Alexandria database", "slab": {"atoms": 36, "thickness_A": 14.5, "surface_cell": {"a": 3.29, "b": 12.04, "gamma": 90.0}}}, "values": {"mean_surface_energy_J_per_m2": 2.03, "work_function_eV": [3.75, 3.5], "mean_tensile_surface_stress_averaged_over_directions_N_per_m": 2.6, "outer_atoms_move_out_from_slab_middle_A": [{"Zr": -0.26}, {"N": -0.57}]}, "ground_state": {"method": "r²SCAN", "program": "dft", "energy_above_hull_meV_per_atom": 2, "magnetic_order": "none"}, "notes_on_the_results": {"notes": ["Another cut of this face gives 2.02 J/m²."]}, "run_times": {"this_property": ["The learned potential PET-OMat, first guess at the structure, which DFT may not use (18 atoms): 13 s on 4 vCPUs (AMD EPYC).", "The learned potential PET-OMat, screening and relaxations of candidate slabs, 4 runs: from 25 s (at most 112 atoms, 1 face) to 5.3 min (at most 112 atoms, 14 faces) on 16 vCPUs, summing to 9.2 min.", "r²SCAN relaxation in a fixed cell, 4 runs (cell with vacuum): from 16 s (18 atoms, 55 k-points, 6 steps) to 2.6 min (72 atoms, 18 k-points, 8 steps) on 16 vCPUs (AMD EPYC), summing to 6.7 min.", "r²SCAN relaxation in a fixed cell (36 atoms, 33 k-points, cell with vacuum, 8 steps): 6 s on one H100 GPU.", "r²SCAN single point, 6 runs: from 24 s (18 atoms, 136 k-points, cell with vacuum) to 2.3 min (72 atoms, 36 k-points, cell with vacuum) on 16 vCPUs (AMD EPYC), summing to 7.5 min.", "r²SCAN single point, 4 runs: from 2.7 min (18 atoms, 765 k-points) to 7.2 min (36 atoms, 459 k-points) on 4 vCPUs (Intel Xeon), summing to 16 min.", "Together these used 7.3 vCPU-hours and 6 s of an H100.", "These runs were for 5 cuts of its faces together."]}}